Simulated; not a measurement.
{"material": "amorphous Sn₆₆Mg₂₅Si₉ oxide", "nominal_atomic_percent": {"Mg": 9.09, "O": 63.64, "Si": 3.27, "Sn": 24.0}, "how_its_cells_were_made": "The learned potential PET-MAD-S 1.6 cooled 6 melts of about 100 atoms (starting temperature 3400 to 3500 K) at 74 to 78 K/ps, with its pressure corrected to DFT's, to 45% of their starting temperature, and then to 300 K in a few ps. VASP, in r²SCAN+rVV10 without spin, then relaxed each glass's atoms and volume at 0 K. Springs kept the hot anions from pairing. So fast a quench leaves more disorder than a real glass has, and the composition may really crystallise or unmix.", "cell": "Number 2 of 6. One cell's values scatter about the glass's.", "atoms_in_the_cell": {"Mg": 9, "O": 63, "Si": 3, "Sn": 24}, "structure": {"method": "A learned potential's quench, last relaxed in r²SCAN+rVV10 by our DFT code.", "cubic_cell_side_angstrom": 10.828, "positions_angstrom": {"Mg": [[6.75, 0.88, 9.37], [4.5, 3.65, 8.2], [9.07, 0.84, 1.21], [5.4, 0.05, 1.17], [10.58, 0.28, 8.59], [5.13, 9.38, 9.46], [8.71, 8.26, 4.44], [5.8, 7.39, 1.13], [0.37, 6.1, 9.82]], "O": [[9.11, 10.06, 3.59], [2.97, 3.93, 3.25], [7.02, 5.14, 2.91], [0.77, 9.18, 3.05], [9.04, 3.85, 5.8], [1.41, 6.44, 3.0], [5.04, 5.28, 9.1], [0.08, 6.32, 7.89], [5.47, 2.46, 0.92], [0.88, 1.02, 7.07], [8.11, 1.64, 10.53], [5.41, 7.59, 10.03], [0.25, 1.52, 10.11], [2.18, 2.74, 0.72], [9.74, 1.27, 5.07], [9.11, 2.31, 7.93], [10.68, 7.24, 5.04], [6.48, 7.86, 3.96], [3.33, 0.62, 1.8], [6.11, 4.4, 5.96], [4.56, 5.63, 4.33], [8.35, 6.41, 5.21], [2.29, 10.82, 9.8], [3.41, 4.37, 6.67], [3.33, 8.62, 9.14], [1.17, 9.48, 0.47], [10.6, 4.26, 10.24], [3.19, 2.39, 9.02], [8.17, 8.06, 9.26], [4.8, 0.46, 10.01], [8.2, 4.01, 0.77], [10.16, 6.78, 0.44], [9.84, 4.71, 2.86], [0.66, 9.18, 8.67], [2.28, 5.1, 9.21], [6.18, 10.22, 8.0], [1.75, 1.12, 4.3], [9.09, 7.54, 2.64], [7.81, 4.57, 8.64], [6.02, 2.25, 7.99], [3.51, 7.92, 3.67], [6.84, 10.0, 10.64], [1.26, 9.54, 5.64], [5.31, 2.85, 3.45], [4.96, 9.02, 1.67], [4.24, 10.16, 5.28], [9.39, 8.93, 6.44], [6.14, 0.06, 3.14], [2.1, 7.1, 6.34], [6.66, 7.22, 7.31], [6.93, 1.8, 5.61], [0.8, 3.54, 7.83], [1.79, 7.34, 10.38], [7.05, 10.03, 5.62], [4.17, 6.05, 1.06], [3.69, 0.17, 7.63], [8.13, 1.83, 2.66], [7.3, 6.43, 0.37], [9.31, 9.71, 0.52], [0.01, 0.86, 2.04], [4.04, 1.89, 5.83], [0.72, 4.33, 5.43], [8.72, 10.4, 8.81]], "Si": [[8.28, 9.48, 10.11], [3.52, 0.81, 9.12], [1.86, 8.97, 9.82]], "Sn": [[4.3, 3.71, 5.0], [1.66, 5.23, 7.06], [5.53, 0.54, 6.44], [7.8, 0.61, 4.24], [7.66, 8.98, 7.35], [10.54, 8.39, 1.52], [2.51, 0.39, 5.96], [6.88, 3.26, 2.12], [6.81, 6.35, 9.18], [9.97, 5.34, 4.67], [1.52, 0.7, 0.8], [1.67, 7.9, 4.39], [1.41, 3.21, 9.72], [7.49, 3.28, 6.95], [0.29, 8.09, 6.98], [5.07, 9.25, 3.65], [8.76, 5.81, 1.61], [0.1, 0.1, 3.92], [8.93, 3.28, 9.84], [3.78, 2.55, 2.02], [6.51, 6.02, 4.73], [3.28, 5.95, 2.8], [10.58, 2.6, 6.38], [3.64, 6.56, 9.91]]}}, "density": {"method": "The volume that VASP's r²SCAN+rVV10 gave after the learned potential's quench.", "known_error": "It was 4% from the measured density (root mean square) in 45 oxide glasses and dense films.", "g_per_cm3": 5.44}, "thermal_conductivity": {"method": "Calculated by the harmonic theory of Allen and Feldman, in r²SCAN+rVV10 without spin, by our plane-wave PAW DFT code. That relaxed the cell's atoms again at its volume, to 0.003 eV/Å, and found its force constants by perturbation theory, at 500 eV and Γ. They were interpolated to 4×4×4 wavevectors, with the long-ranged forces of the Born charges. A mode's diffusivity sums its couplings to the others by the heat flux, and we gave that sum's delta function a Gaussian's standard deviation of 1.2 meV, which is four spacings of the lower half of the modes. The modes have Bose–Einstein statistics, and the structure is frozen at every temperature. Anharmonicity, the long free paths of sound waves, any electrons' heat and a film's interfaces are left out.", "known_error": "It usually reads low, and it failed its check on films. For about 55 bulk oxide glasses at room temperature, it gave a median 0.8 of the measured value, and 0.65 to 1.1 for eight in ten. About a quarter of those were measured as diffusivities, which we multiplied by our own heat capacities. For 19 oxide and nitride films the median was 0.8 too, but that range was 0.5 to 1.6, and it predicted the changes between one laboratory's films no better than assuming none. In–Zn and In–Ga–Zn oxides read 0.45 to 0.75, and no oxide of Hf or Zr could be checked. Other temperatures are nearly unchecked, and the cold values can be much lower still, as Si₃N₄'s was at 100 K.", "at_300_k_w_per_m_k": 0.806, "along_x_y_and_z_at_300_k_w_per_m_k": [0.822, 0.863, 0.732], "by_temperature_w_per_m_k": {"100 K": 0.418, "150 K": 0.57, "200 K": 0.677, "250 K": 0.752, "300 K": 0.806, "400 K": 0.872, "500 K": 0.909, "600 K": 0.931}}, "dielectric_response": {"method": "Perturbation theory in r²SCAN+rVV10 by our DFT code, on a shifted 2×2×2 mesh, with the ions' part from the harmonic modes at Γ. One soft mode can dominate that part in a cell.", "known_error": "These weren't themselves checked against measurements. In 356 oxide cells both constants were a median 2% above those of a method in VASP, whose static constant erred by about 25% against measured oxides. That one was 1.6 to 1.8 times too high for five of nine films with much La or Zr, and only 0.4 to 0.6 of the four highest measured constants, those of Nb₂O₅, SrTa₂O₆, LaLuO₃ and a bismuth borate.", "electronic_dielectric_constant": 3.69, "static_dielectric_constant": 10.8, "mean_born_charges_e": {"Mg": 2.15, "O": -1.97, "Si": 3.37, "Sn": 3.94}}, "run_times": ["r²SCAN+rVV10 relaxation, perturbation theory with a field and Allen–Feldman sums in our DFT code (99 atoms): 576 s on 16 vCPUs (AMD EPYC)."]}